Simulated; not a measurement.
{"formula": "CaAgScF6", "space_group": "P4_2nm", "property": "lattice thermal conductivity", "of": {"temperature_K": 300}, "method": {"name": "the phonons' Boltzmann equation with three-phonon, four-phonon and isotope scattering, and wave-like tunnelling between branches, on forces from r²SCAN", "program": "The DFT code, phono3py 4.13 and FourPhonon 1.3, with our own scripts for the force constants", "known_error": "In our tests near 300 K, some in PBEsol, crystals that were too anharmonic for this method or had imaginary modes came out at 0.3 to 4 times the measured value."}, "notes": ["The crystal is taken as perfectly ordered, and any mixing of its elements on one kind of site, as in a solid solution, would usually lower the conductivity, and greatly if their masses differ widely.", "An element's sites are numbered in the order in which the structure lists them.", "Wavevectors q are in the reciprocal axes of the conventional cell.", "The remaining notes are on the crystal's structure and ground state.", "r²SCAN puts Cu's and Ag's filled d levels too high, so such a compound's gap is typically 1 to 2 eV too narrow, and can close."], "caution": "Some of these results are doubtful; see the notes after them.", "values": {"conductivity_W_per_m_K": null}, "structure": {"cell": {"a": 5.17, "c": 10.36}, "sites": [["Ag", "2a", 0, 0, 0], ["Ca", "2a", 0, 0, 0.3291], ["Sc", "2a", 0, 0, 0.6652], ["F", "4c", 0.1759, 0.1759, 0.5127], ["F", "4c", 0.196, 0.196, 0.8029], ["F", "4c", 0.2245, 0.2245, 0.1786]], "relaxed_in": "r²SCAN", "starting_structure": "a calculated one from the Alexandria database"}, "ground_state": {"method": "r²SCAN", "program": "dft", "energy_above_hull_meV_per_atom": 41, "magnetic_order": "none"}, "notes_on_the_results": {"notes": ["The conductivity isn't settled, since at 300 K the calculated widths of its phonons are on average 9.5% of their frequencies, and we trust this perturbation theory only up to 8%. Without four-phonon scattering, whose calculated rates are unsure once they are so high, the mean width would be 6.1%. The fitted force constants give no imaginary phonon.", "The solution itself came to 1.13 W/(m K), as a mean over directions. That and the figures below may be far off, and count as no values. In our tests, crystals that were too anharmonic mostly came out at 0.4 to 0.9 times their measured conductivities, but CuI at 4 times. The force constants were fitted to the forces in 78 randomly displaced supercells, with Born charges found by perturbation theory with r²SCAN.", "By direction, the solution came to 1.20 W/(m K) in the plane of a and b, and 1.00 along c.", "The heat capacity is 2.35 MJ/(m³ K). In displacements as large as classical thermal motion's, the cubic forces are 23% of the harmonic ones. The strongest bonds set that figure, which says little of a loosely held atom. Over all the modes, most of which carry little heat, the phonons' widths are on average 9.5% of their frequencies, and would be 6.1% without four-phonon scattering. Four-phonon collisions make 32% of the scattering of those that carry the heat.", "Half of the heat is carried by phonons below 57 cm⁻¹, and nine tenths below 363, in a spectrum that reaches 563. Half is carried by free paths of over 1.5 nm, in modes that hold 4.5% of the heat capacity. Half is carried by phonons that are faster than 1.6 km/s, and half by those that live longer than 0.83 ps. These medians follow whichever modes still carry the heat, so more scattering can raise them.", "By frequency, in steps of 50 cm⁻¹ from zero, the shares of the heat are 48, 19, 5, 4, 6, 5, 2, 1, 2 and 4%, with 3% above 500. By branch, counted from the lowest at each wavevector, the first 6 carry 17, 11, 12, 9, 3 and 4%, and the other 48 together 45%.", "These are the 8 modes with the largest shares of the heat on this mesh of 405 wavevectors, each with its number of equivalent wavevectors, its frequency, speed and lifetime, and their joint share: branch 4 at q = (0, 0, 1/5), ×2, 36 cm⁻¹, 5.5 km/s, 5.0 ps, 3.6%; branch 1 at q = (1/9, 0, 0), ×4, 12 cm⁻¹, 1.6 km/s, 23 ps, 3.3%; branch 1 at q = (1/9, 0, 1/5), ×8, 22 cm⁻¹, 2.1 km/s, 5.9 ps, 2.3%; branch 2 at q = (1/9, 0, 1/5), ×8, 26 cm⁻¹, 2.8 km/s, 2.7 ps, 1.8%; branch 3 at q = (1/3, 2/9, 0), ×8, 43 cm⁻¹, 3.8 km/s, 1.9 ps, 1.6%; branch 3 at q = (2/9, 1/9, 1/5), ×16, 42 cm⁻¹, 2.5 km/s, 1.6 ps, 1.3%; branch 3 at q = (4/9, 1/3, 0), ×8, 46 cm⁻¹, 3.5 km/s, 1.4 ps, 1.1%; branch 3 at q = (4/9, 1/3, 1/5), ×16, 46 cm⁻¹, 2.6 km/s, 1.3 ps, 1.1%. The modes nearest Γ also stand for the longer waves that the mesh misses, so their shares, and those of the lowest frequencies, depend on the mesh. The four-phonon rates are sampled at random, so the lifetime and share of a mode that is scattered mostly that way can be far off.", "It would be 33% higher without four-phonon scattering, the same with one isotope of each element, and 1% lower by relaxation times, which treat every collision as resisting the flow. Tunnelling between modes gives 53% of it, or 0.60 W/(m K), which is left out of the shares of the heat above. Our own correction for the longest sound waves, which phono3py's mesh samples poorly, gives 3% of the conductivity. In grains of 100 nm, whose walls scatter every phonon, it is 1.10 W/(m K), or 97% as much. That includes 0.60 W/(m K) of tunnelling, which was calculated again with the walls' scattering added to the modes' widths. Of the heat in those grains, tunnelling aside, half is carried below 62 cm⁻¹ and nine tenths below 389, and the lowest three branches carry 38%. With tunnelling, the conductivity within such a grain is 1.18 W/(m K) along a, 1.18 along b and 0.96 along c. Tunnelling isn't calculated again for the mean values without four-phonon scattering and with one isotope of each element, but is held at 0.60 W/(m K).", "By the fitted force constants, the lowest optical mode at Γ is 27 cm⁻¹, moving the atoms mostly perpendicular to c, with 100% of its kinetic energy on F (42% on F3 and 34% on F2); and the lowest mode of the waves that double the cell, at M, is 17 cm⁻¹, moving the atoms mostly perpendicular to c, with 58% of its kinetic energy on Ag and 30% on F (11% on F3 and 10% on F1). Under 40 cm⁻¹ the fit can be off by tens of cm⁻¹, and can hide a weak instability. A mode can be low because its atoms are heavy, so these shares needn't show which atom is held most loosely.", "At 300 K its phonons are strongly damped. Heat then also shifts their frequencies, which is left out, and can change the value by a third or more.", "A separate calculation of its harmonic spectrum, by frozen waves, found no imaginary mode at its own wavevectors."]}, "run_times": {"this_property": ["Drawing of randomly displaced supercells: 1 s on 4 vCPUs (Intel Xeon).", "r²SCAN single point, 82 runs: from 7 s (54 atoms, 2×2×2 k-mesh) to 28 s (90 atoms, 2×2×2 k-mesh) on 16 vCPUs (AMD EPYC), summing to 18 min.", "r²SCAN DFPT permittivity and Born charges with their ground state (18 atoms, 75 k-points, further k-points of its own for the field's response): 15 s on 16 vCPUs (AMD EPYC).", "phono3py and FourPhonon, phonon Boltzmann transport with three-phonon scattering and randomly sampled four-phonon processes, after a fit of force constants to given forces (18 atoms, 405 three-phonon q-points): 2.7 min on 16 vCPUs (AMD EPYC).", "Together these used 5.6 vCPU-hours."]}}